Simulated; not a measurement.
{"formula": "C", "space_group": "Fd-3m", "property": "the elastic constants, and the bulk, shear and Young's moduli", "method": {"name": "small strains, starting from the crystal as relaxed in AM05", "program": "VASP 6.6.1", "run_in": "AM05", "as_run": ["VASP strained the relaxed crystal, in AM05."], "in_general": "The cell is strained slightly along each independent direction, its atoms are relaxed, and the elastic constants are read from the stresses, in the ground state's own method and magnetic order. The moduli are Hill's means for a dense polycrystal at 0 K. They say how a perfect crystal gives at first, and nothing of when it yields or breaks. Our DFT code, VASP or ABINIT gives the forces and stresses, and our own scripts fit the constants to them. Outside our DFT code they also relax the atoms, and they correct VASP's stress for its cutoff."}, "notes": ["VASP strained the relaxed crystal, in AM05."], "values": {"bulk_modulus_in_GPa": 452, "shear_modulus_in_GPa": 531, "Young's_modulus_in_GPa": 1146}, "structure": {"origin_choice": 2, "cell": {"a": 3.551}, "sites": [["C", "8a", 0.125, 0.125, 0.125]], "relaxed_in": "AM05", "starting_structure": "a measured one from the Crystallography Open Database"}, "notes_on_the_results": {"notes": ["Elastic constants in GPa (atoms relaxed under strains of about 1%): C₁₁ = 1075, C₁₂ = 141, C₄₄ = 579.", "A polycrystal, by Hill's mean: bulk modulus 452 GPa, shear modulus 531 GPa, Young's modulus 1146 GPa, Poisson's ratio 0.08."]}, "run_times": {"this_calculation": ["The learned potential PET-OMat, finite-difference Hessian to precondition DFT's relaxation, 2 runs (2 atoms): 12 s each on 4 vCPUs (AMD EPYC).", "VASP, AM05 relaxation in a fixed cell for the elastic constants, 2 runs (2 atoms, 12×12×12 k-mesh, 3 steps): 13 to 14 s each on 16 vCPUs (AMD EPYC).", "Together these used 8.8 vCPU-minutes."]}}